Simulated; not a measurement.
{"formula": "WMnB", "space_group": "C2/m", "property": "plasma frequency and Fermi velocity", "method": {"name": "r²SCAN", "program": "The DFT code and BoltzTraP2 26.3.1", "known_error": "In our tests on 28 metals, its plasma frequencies missed the measured ones by 13% in the median and were mostly too high, most of all in the magnets Fe and FeSn, at 1.7 and 2.6 times the measured."}, "notes": ["BoltzTraP2 interpolated the bands from 3234 irreducible k-points. The sums over the Fermi surface are at 300 K, without spin–orbit coupling. The plasma frequency is Drude's, unscreened. All electrons are taken to have one mean free path λ, which isn't calculated. Correlations that make electrons heavier are left out.", "These are the figures of the magnetic order that is given, and can change much with that order.", "The remaining notes are on the crystal's structure and ground state.", "r²SCAN can give a metal moments that are too large, or that the real one lacks, and can choose the wrong order."], "caution": "The crystal's structure or ground state is in some doubt; see the notes after the results.", "values": {"plasma_frequency_eV": 2.1, "rms_fermi_velocity_1e5_m_per_s": 2.52, "resistivity_times_mean_free_path_1e-16_ohm_m2": 30.4, "lowest_plasma_frequency_eV": 1.99, "highest_plasma_frequency_eV": 2.16, "resistivity_times_mean_free_path_along_best_axis_1e-16_ohm_m2": 29.3, "resistivity_times_mean_free_path_along_worst_axis_1e-16_ohm_m2": 32.7}, "structure": {"cell": {"a": 10.077, "b": 3.077, "c": 4.355, "beta": 98.69}, "sites": [["W", "4i", 0.1434, 0, 0.3446], ["Mn", "4i", 0.4204, 0, 0.2017], ["B", "4i", 0.2322, 0, 0.8816]], "relaxed_in": "r²SCAN", "starting_structure": "a calculated one from the Alexandria database"}, "ground_state": {"method": "r²SCAN", "program": "dft", "energy_above_hull_meV_per_atom": 124, "magnetic_order": "antiferromagnetic"}, "notes_on_the_results": {"notes": ["The plasma frequency is 2.16 eV along b, 2.16 along c and 1.99 normal to the bc plane, with a root mean square of 2.10. On their own k-mesh, these sums have 0.30 states per eV and atom at the Fermi level.", "The resistivity times λ is 29.3 × 10⁻¹⁶ Ω m² along b, 29.4 at 4° from c and 32.7 at 4° from the normal to the bc plane, with a harmonic mean of 30.4.", "The remaining notes are on the crystal's structure and ground state.", "Another structure of this formula, one built by analogy with a form of WFeB, in space group Pnma, lies 120 meV per atom below the crystal."]}, "run_times": {"this_property": ["r²SCAN single point with band energies, 12 runs (12 atoms, 735 k-points, spin-polarised): from 33 s (bands at 163 k-points) to 65 s (bands at 647 k-points) on 16 vCPUs (Intel Xeon), summing to 9.4 min.", "BoltzTraP2, band interpolation and Boltzmann transport, 3 runs (12 atoms, 10 bands): from 5 s (163 irreducible k-points) to 10 s (1,139 irreducible k-points) on 4 vCPUs (AMD EPYC), summing to 21 s.", "BoltzTraP2, band interpolation and Boltzmann transport (12 atoms, 10 bands, 3,234 irreducible k-points): 29 s on 32 vCPUs (AMD EPYC).", "Together these used 2.8 vCPU-hours."]}}